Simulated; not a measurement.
{"formula": "VMo2Cr", "space_group": "Fm-3m", "property": "orbital make-up of the electronic states", "method": {"name": "r²SCAN, with Löwdin's projections of the states", "program": "our DFT code", "known_error": "In our tests on 61 crystals, our DFT code and VASP agreed within 0.05 eV on a centre and 1 point on a share nine times in ten, but another choice of orbitals often changes a share by 10 to 60% of itself, and typically moves a centre by 0.1 eV, or by 0.3 for an early metal's d and 0.7 for a metal's p."}, "notes": ["Our DFT code projects the states on free atoms' orbitals, made orthogonal by Löwdin's method, and our own script averages over energy, so counts and shares are approximate.", "A shell's centre is the mean energy of the middle 80% of its filled states, over all its element's atoms, and its marks are the means around their 10% and 90% points. Its count includes its share of the bonds, so a formally empty shell has one too.", "Energies are from the Fermi level, and states are counted down to −17 eV. A shell may have gaps between its marks, so its centre is a mean and needn't be a level. Weight in a distant band can pull a mark far out, and the centre too.", "Densities of states are of both spins, and are converged to about 5%, except beside narrow peaks and in dips. Those at the Fermi level are averaged over about 0.1 eV, so beside a steep edge they take in its tail.", "The rest of the states lies in shells that aren't named, such as most elements' outer s, or in no orbital, as between the atoms. Most metals' empty p shells aren't projected on, so their neighbours' counts and shares take in part of that weight.", "The remaining notes are on the crystal's structure and ground state.", "r²SCAN puts the magnetic metals Cr, Fe and Co too low in energy beside many of their compounds, so one that has been made can seem unstable, most of all where that element is among its competing phases."], "structure": {"cell": {"a": 6.059}, "sites": [["V", "4a", 0, 0, 0], ["Mo", "8c", 0.25, 0.25, 0.25], ["Cr", "4b", 0.5, 0.5, 0.5]], "relaxed_in": "r²SCAN", "starting_structure": "a calculated one from the Alexandria database"}, "values": {"filled_shells": {"V 3d": {"electrons_per_atom": 3.9, "centre_eV": -1.87, "lower_mark_eV": -3.9, "upper_mark_eV": -0.5}, "Mo 4d": {"electrons_per_atom": 5.3, "centre_eV": -2.55, "lower_mark_eV": -4.2, "upper_mark_eV": -0.9}, "Cr 3d": {"electrons_per_atom": 5.1, "centre_eV": -2.03, "lower_mark_eV": -3.8, "upper_mark_eV": -0.7}}, "states_at_the_fermi_level_per_eV_per_atom": 0.55, "mean_states_per_eV_per_atom_in_ranges_from_the_fermi_level": {"−1.5 to 0 eV": 1.18, "−0.3 to 0 eV": 0.57, "0 to 0.3 eV": 0.48, "0 to 1.5 eV": 0.93}, "shares_at_the_fermi_level_percent": {"Cr 3d": 31, "Mo 4d": 31, "V 3d": 22, "the rest": 16}, "states_at_the_fermi_level_per_eV_per_atom_of_its_element": {"V 3d": 0.48, "Mo 4d": 0.34, "Cr 3d": 0.68}}, "ground_state": {"method": "r²SCAN", "program": "our DFT code", "energy_above_hull_meV_per_atom": 112, "magnetic_order": "none"}, "notes_on_the_results": {"notes": ["Within 1.5 eV of the Fermi level the density of states, per eV and atom and averaged over about 0.1 eV, is highest (1.88) at −1.15 eV. Within 1.5 eV of the Fermi level it is lowest (0.45) at +0.25 eV."]}, "run_times": {"this_property": ["Our DFT code, r²SCAN single point with density of states (4 atoms, 10×10×10 k-mesh, 19×19×19 k-mesh for the density of states): 18 s on 4 vCPUs (Intel Xeon)."]}}